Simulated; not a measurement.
{"formula": "AgBrF5", "space_group": "P-1", "property": "relaxed structure and formation energy", "method": {"name": "r²SCAN+rVV10", "program": "dft", "known_error": "On layered crystals in our tests, it missed measured formation enthalpies by 0.08 eV per atom and volumes by 1.9% on average; but in 131 F-rich crystals, r²SCAN+rVV10, mostly without a U, made every volume smaller than the measured one, by 6% on average. Its competing phases and elements may have used any of our builds. Put on one zero, their energies agreed within 0.13 meV per atom in nine of ten, but about one magnetic run in fifty ended in another state."}, "notes": ["The hull is built from a list of measured and predicted phases of these elements, in the same method. Most of those were relaxed by a learned potential and then loosely by DFT, which in a few left the potential's cell as it was.", "In our tests the cohesive energies of 22 transition metals missed by 0.4 eV per atom on average, and a compound carries its elements' errors in proportion.", "A label such as Ag1 counts that element's sites, in the structure's order.", "The formation energy is relative to fcc Ag, solid Br₂ and F₂ molecules.", "Our list of phases has no other structure of this formula, so none was compared.", "Its gap is called direct or indirect in the zone of the magnetic cell, which is twice as large as the crystal's primitive cell and folds its bands.", "Without a U, the gap in r²SCAN+rVV10 of a compound with moments on an open d shell can be several times too narrow.", "r²SCAN+rVV10 can choose the wrong magnetic order, or give one to a crystal that really has none."], "caution": "Some of these results are doubtful; see the notes after them.", "structure": {"cell": {"a": 5.285, "b": 5.997, "c": 6.941, "alpha": 92.3, "beta": 98.66, "gamma": 98.71}, "sites": [["Ag", "1a", 0, 0, 0], ["Ag", "1f", 0.5, 0, 0.5], ["Br", "2i", 0.2485, 0.5328, 0.7551], ["F", "2i", 0.2191, 0.4096, 0.9918], ["F", "2i", 0.2847, 0.8424, 0.8831], ["F", "2i", 0.2392, 0.0484, 0.2628], ["F", "2i", 0.2878, 0.6632, 0.4985], ["F", "2i", 0.2204, 0.2437, 0.6461]], "relaxed_in": "r²SCAN+rVV10", "before_relaxation": {"source": "a calculated one from the Alexandria database", "space_group": "P-1", "cell": {"a": 5.954, "b": 5.985, "c": 7.717, "alpha": 92.37, "beta": 106.83, "gamma": 95.76}, "sites": [["Ag", "1a", 0, 0, 0], ["Ag", "1f", 0.5, 0, 0.5], ["Br", "2i", 0.2485, 0.5494, 0.753], ["F", "2i", 0.2212, 0.3908, 0.9515], ["F", "2i", 0.2466, 0.8383, 0.8926], ["F", "2i", 0.2529, 0.0314, 0.2516], ["F", "2i", 0.263, 0.714, 0.5344], ["F", "2i", 0.2716, 0.282, 0.6297]]}}, "values": {"formation_energy_eV_per_atom": -1.098, "energy_above_hull_meV_per_atom": 26, "cohesive_energy_eV_per_atom": 2.4, "band_gap_eV": 0.81, "gap_is_direct": true, "least_direct_gap_eV": 0.81, "density_g_per_cm3": 4.38, "volume_Å3_per_atom": 15.33, "magnetic_order": "antiferromagnetic", "kind_of_order_is_decided_in_this_method": true, "net_moment_μB_per_formula_unit": 0.0, "dimensions_of_bonding": 3, "is_polar": false, "nearest_neighbours_Å": {"Br–F": 1.84, "Ag–F": 2.04}, "neighbours": {"Ag1 and Ag2": "6 F (4 at 2.04 to 2.16 and 2 at 2.52 to 2.56 Å) [AgF₆ octahedron, uneven bonds, angles 77 to 103°]", "Br": "4 F (1 at 1.84, 1 at 1.85 and 2 at 2.00 Å) [BrF₄ square]", "F1 and F5": "1 Br at 1.84 to 1.85 Å and 1 Ag at 2.52 to 2.56 Å (Br–F–Ag 120 to 138°)", "F2 and F4": "1 Br at 2.00 Å and 1 Ag at 2.13 to 2.16 Å (Br–F–Ag 118 to 129°)", "F3": "2 Ag at 2.04 Å (162° apart)"}, "lowest_mixture_of_other_formulas": [{"formula": "BrF3", "space_group": "Cmc2_1", "share_of_atoms": 0.571, "formation_energy_eV_per_atom": -0.96, "structure_is_from": "the Materials Project"}, {"formula": "AgF2", "space_group": "Pbca", "share_of_atoms": 0.429, "formation_energy_eV_per_atom": -1.343, "structure_is_from": "the Materials Project"}], "energy_above_that_mixture_meV_per_atom": 26}, "notes_on_the_results": {"notes": ["DFT reaches this structure both by itself and after a learned potential has taken the relaxation's first steps. No distortion of lower symmetry was looked for, except any that an order of spins or orbitals brings, so the crystal may be unstable against one.", "The crystal's relaxation moved far from the starting structure.", "Through its 6 F, each Ag shares corners with 2 Ag (Ag–F–Ag 162°) and 4 Br. Through its 4 F, Br shares corners with 4 Ag."]}, "run_times": {"relaxation_and_ground_state": ["The learned potential PET-MAD, first guess at the structure, which DFT may not use (14 atoms): 24 s on 4 vCPUs (Intel Xeon).", "r²SCAN+rVV10 single point, 10 runs (spin-polarised): from 19 s (14 atoms, 48 k-points) to 45 s (14 atoms, 90 k-points, light settings) on 16 vCPUs (AMD EPYC), summing to 5.5 min.", "r²SCAN+rVV10 relaxation, 10 runs: from 10 s (14 atoms, 80 k-points, 2 steps) to 66 s (28 atoms, 50 k-points, spin-polarised, 12 steps) on 16 vCPUs (AMD EPYC), summing to 5.8 min.", "r²SCAN+rVV10 single point, 18 runs: from 6 s (14 atoms, 90 k-points, light settings) to 23 s (28 atoms, 48 k-points, spin-polarised, light settings) on 16 vCPUs (AMD EPYC), summing to 3.9 min.", "r²SCAN+rVV10 relaxation, 2 runs (14 atoms, 72 k-points, spin-polarised, 11 steps): 4.1 to 4.3 min each on 16 vCPUs (AMD EPYC).", "r²SCAN+rVV10 single point with band energies, 2 runs (28 atoms, 105 k-points, spin-polarised): 51 s (bands at 85 k-points) and 62 s (bands at 172 k-points) on 16 vCPUs (AMD EPYC).", "Together these used 6.8 vCPU-hours."]}}